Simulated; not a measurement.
{"formula": "C14H21NO", "space_group": "P2_1", "property": "refractive index and optical absorption", "method": {"name": "r²SCAN+rVV10 by independent particles, moved to HSE06's gap, without excitons, local fields, phonons or spin–orbit coupling", "program": "dft", "known_error": "In our tests on three crystals of molecules or rare-gas atoms the refractive index was 6 to 9% too high, partly because their relaxed cells are denser than the measured ones."}, "notes": ["The onsets rest on HSE06's gap, which is too narrow in such crystals, and leave out excitons, which lower a real edge and so take back much of that error, or reverse it. In our two tests, that gap lay 0.3 and 0.4 eV above the measured edge of absorption.", "Coordinates of k are in the reciprocal axes of the conventional cell.", "The remaining notes are on the crystal's structure and ground state.", "In a crystal of molecules, the gap in r²SCAN+rVV10 was typically 35 to 45% narrower than by G₀W₀ in our tests."], "structure": {"cell": {"a": 9.144, "b": 6.676, "c": 9.614, "beta": 101.36}, "sites": [["C", "2a", 0.0004, 0, 0.3866], ["C", "2a", 0.0402, 0.2877, 0.2305], ["C", "2a", 0.073, 0.6762, 0.7009], ["C", "2a", 0.0734, 0.8578, 0.2967], ["C", "2a", 0.1142, 0.1474, 0.1397], ["C", "2a", 0.1879, 0.9686, 0.2264], ["C", "2a", 0.2554, 0.8255, 0.1387], ["C", "2a", 0.3089, 0.1387, 0.7703], ["C", "2a", 0.3811, 0.7218, 0.1841], ["C", "2a", 0.3774, 0.2889, 0.6785], ["C", "2a", 0.4228, 0.9708, 0.8185], ["C", "2a", 0.4392, 0.5691, 0.097], ["C", "2a", 0.4668, 0.8762, 0.6864], ["C", "2a", 0.4645, 0.5409, 0.3945], ["H", "2a", 0.0124, 0.2916, 0.7866], ["H", "2a", 0.0127, 0.9134, 0.8333], ["H", "2a", 0.0294, 0.0905, 0.0514], ["H", "2a", 0.081, 0.4189, 0.5652], ["H", "2a", 0.0859, 0.0566, 0.4746], ["H", "2a", 0.1223, 0.7775, 0.6337], ["H", "2a", 0.1265, 0.3535, 0.3138], ["H", "2a", 0.129, 0.734, 0.3609], ["H", "2a", 0.1643, 0.6217, 0.7839], ["H", "2a", 0.1968, 0.2284, 0.0927], ["H", "2a", 0.1957, 0.7958, 0.031], ["H", "2a", 0.2063, 0.0725, 0.7104], ["H", "2a", 0.2763, 0.0226, 0.3125], ["H", "2a", 0.2817, 0.2147, 0.8625], ["H", "2a", 0.3162, 0.2875, 0.5686], ["H", "2a", 0.3485, 0.5069, 0.3984], ["H", "2a", 0.3674, 0.8115, 0.6193], ["H", "2a", 0.3746, 0.4406, 0.7197], ["H", "2a", 0.3809, 0.8584, 0.8828], ["H", "2a", 0.4551, 0.2529, 0.2817], ["H", "2a", 0.4747, 0.0527, 0.4962], ["O", "2a", 0.3823, 0.5258, 0.9747], ["N", "2a", 0.4664, 0.7386, 0.3262]], "relaxed_in": "r²SCAN+rVV10", "starting_structure": "a measured one from the Crystallography Open Database"}, "values": {"refractive_index_at_long_wavelengths": 1.65, "electronic_permittivity": 2.73, "refractive_index_at_589_nm": 1.67, "refractive_index_at_589_nm_by_polarisation": {"along b": 1.66, "at 13° from c": 1.66, "at 24° from a": 1.7}, "birefringence_at_long_wavelengths": 0.036, "birefringence_at_589_nm": 0.037, "abbe_number": 41, "onset_of_direct_absorption_at_1_per_μm_eV": 3.83, "onset_above_band_gap_eV": 0.01, "onset_of_direct_absorption_at_10_per_μm_eV": 5.04, "direct_absorption_at_589_nm_per_μm": 0, "efficiency_of_an_ideal_solar_cell_0.5_μm_thick_by_direct_absorption_percent": 0.2}, "ground_state": {"method": "r²SCAN+rVV10", "program": "dft", "energy_above_hull_meV_per_atom": 133, "magnetic_order": "none"}, "notes_on_the_results": {"notes": ["Every transition is moved up by 1.21 eV, which makes the least direct gap 3.82 eV, as in HSE06. That is also its band gap.", "The transition across r²SCAN+rVV10's least direct gap, at a point near k = (0.46, 0.27, −0.01), is forbidden or nearly so: its Kane energy 2|p|²/m is under 0.01 eV. The first transition at that point whose mean Kane energy is 1 eV or more lies 1.44 eV higher.", "The polarisations' onsets lie close together: their spread, from where one reaches 1 per μm to where all do, is 0.01 eV.", "Up to 11 eV, the mean ε₂, smoothed by 0.1 eV, has peaks of 3.1 at 5.3 eV, 0.35 at 6.5 eV and 0.88 at 7.6 eV.", "The remaining notes are on the crystal's structure and ground state.", "Its volume ends 5% smaller than in the measured structure from which it began. The calculation leaves out thermal and zero-point expansion."]}, "run_times": {"this_property": ["HSE06 single point with band energies (74 atoms, 18 k-points, bands at 10 k-points): 95 s on 32 vCPUs (Intel Xeon).", "r²SCAN+rVV10 single point with independent-particle optics (74 atoms, 32 k-points, 16-point k-mesh for the optics, 244 bands, k·p interpolation between the k-points): 18 s on 16 vCPUs (AMD EPYC).", "r²SCAN+rVV10 single point with independent-particle optics (74 atoms, 32 k-points, 1 k-point for the optics, 97 empty bands): 27 s on 16 vCPUs (AMD EPYC).", "Together these used 63 vCPU-minutes."]}}